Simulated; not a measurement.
{"formula": "Mg3ZnO4", "space_group": "R-3m", "property": "band gap under pressure", "method": {"name": "r²SCAN, from cells of slightly less and more volume with the shape and atoms relaxed, at 0 K", "program": "dft", "known_error": "In our tests of r²SCAN on nine mostly stiff crystals without moments, the gap's dE/d ln V was on average 1.0 eV from the measured one and its dE/dP 7 meV per GPa, though a soft crystal's error per GPa can be many times that."}, "notes": ["The remaining notes are on the crystal's structure and ground state.", "The gap in r²SCAN is typically 20 to 30% too narrow, by our tests."], "values": {"gap_slope_with_pressure_meV_per_GPa": 42.7, "gap_slope_with_log_volume_eV": -7.38, "least_direct_gap_slope_with_log_volume_eV": -7.37, "hydrostatic_bulk_modulus_GPa": 173}, "structure": {"cell": {"a": 2.987, "c": 29.208}, "sites": [["Mg", "3a", 0, 0, 0], ["Mg", "6c", 0, 0, 0.2503], ["Zn", "3b", 0, 0, 0.5], ["O", "6c", 0, 0, 0.1237], ["O", "6c", 0, 0, 0.3748]], "relaxed_in": "r²SCAN", "starting_structure": "a calculated one from the Materials Project"}, "ground_state": {"method": "r²SCAN", "program": "dft", "energy_above_hull_meV_per_atom": 26, "band_gap_eV": 4.12, "magnetic_order": "none"}, "notes_on_the_results": {"notes": ["With 2% less and more volume (steps of 0.02 in ln V), and the shape and atoms relaxed, the pressure changes by +3.60 and −3.31 GPa, which is a bulk modulus of 173 GPa. Each 1% of volume changes a by 0.34% and c by 0.33%.", "The r²SCAN gap changes by +149 meV when squeezed and by −146 meV when stretched, so dE/d ln V is −7.38 eV and dE/dP is 42.7 meV per GPa.", "The least direct gap changes by +149 meV when squeezed and by −146 meV when stretched, so its dE/d ln V is −7.37 eV and its dE/dP is 42.7 meV per GPa."]}, "run_times": {"this_property": ["r²SCAN relaxation in a fixed cell, 5 runs (8 atoms, 675 k-points): from 4 s (1 step) to 8 s (4 steps) on 16 vCPUs (AMD EPYC), summing to 29 s.", "r²SCAN single point with band energies, 3 runs (8 atoms, 128 k-points, bands at 42 k-points): 5 to 6 s each on 4 vCPUs (AMD EPYC), summing to 17 s.", "Together these used 8.9 vCPU-minutes."]}}